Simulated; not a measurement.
{"formula": "MgCdSn2As4", "space_group": "I-4", "property": "point defect", "of": {"defect": "Cd vacancy"}, "method": {"name": "r²SCAN+rVV10 supercell at one k-point, searched from several starting structures in PBEsol, corrected for its size, and set against HSE06's band edges", "program": "VASP 6.6.1, with our DFT code for the band edges and the permittivity, and pydefect 0.10.1 for the correction", "known_error": "This sort of defect wasn't checked systematically, but donors' levels deeper than 0.1 eV were 0.4 eV from measured ones on average, and anion vacancies' 0.6 eV; formation energies were 0.5 eV off for Schottky and Frenkel pairs, nearly all in halides, and a like calculation of neutral oxygen vacancies was 0.8 eV off."}, "notes": ["Charges from +2 to −2 were calculated, in a supercell of 48 atoms whose images lie 11.3 Å apart. There, at one mean-value k-point, away from Γ, VASP relaxed 17 defect structures with PBEsol, and then, with r²SCAN+rVV10, the best at each charge that the defect held. A relaxation stops, often at its first step in the second functional, once it is predicted to gain under 4 meV more in the first or 8 meV in the second, and that gain is counted. One that runs out of steps may have up to 50 meV left. The size correction (after Kumagai and Oba) uses a static permittivity of 13.8 to 14.3 by axis.", "At a charge of 0 or above, the vacancy's holes can bond the anions around it in many ways. So further starting structures brought those anions together, or moved one towards the empty site. The most promising new structures, if any, were also relaxed in r²SCAN+rVV10, and count where it finds them clearly lower. A still lower one isn't ruled out."], "caution": "Some of these results are doubtful; see the notes after them.", "values": {"host_band_gap_eV": 0.84, "stable_charges": [0, -2], "further_charges_may_be_stable": true, "transition_levels": [{"charges": "0/-2", "above_valence_band_eV": 0.29, "below_conduction_band_eV": 0.55}], "formation_energy_with_fermi_level_at_valence_band_top_eV": {"0": 2.21, "-2": 2.78}, "formation_energy_with_fermi_level_in_mid_gap_eV": 1.94, "growth_for_these_energies": {"favours_the_defect": "most", "chemical_potentials_from_elements_at_0_K_eV": {"Cd": -0.52}, "in_equilibrium_with": ["solid CdSnAs₂ from the Materials Project", "solid SnAs from the Materials Project", "solid SnAs₃ (structure by analogy)"]}, "opposite_growth": {"chemical_potentials_from_elements_at_0_K_eV": {"Cd": -0.26}, "in_equilibrium_with": ["elemental Sn", "solid CdSnAs₂ from the Materials Project", "solid MgSnAs₂ from the Materials Project", "solid Mg₃As₂ from the Materials Project"], "adds_to_formation_energy_eV": 0.25}}, "structure": {"cell": {"a": 6.094, "c": 11.909}, "sites": [["Mg", "2a", 0, 0, 0], ["Cd", "2c", 0, 0.5, 0.25], ["Sn", "2b", 0, 0, 0.5], ["Sn", "2d", 0, 0.5, 0.75], ["As", "8g", 0.2469, 0.2521, 0.8765]], "relaxed_in": "r²SCAN+rVV10", "starting_structure": "a calculated one from the Open Quantum Materials Database"}, "ground_state": {"method": "r²SCAN+rVV10", "program": "our DFT code", "energy_above_hull_meV_per_atom": 0, "magnetic_order": "none"}, "notes_on_the_results": {"notes": ["Aligned by the mean electrostatic potential, HSE06's valence-band top lies 0.16 eV below r²SCAN+rVV10's, and its conduction-band bottom 0.15 eV above r²SCAN+rVV10's, whose gap is 0.53 eV with the supercell's settings. These values leave out spin–orbit coupling, which narrows the ground state's gap by 0.08 eV. Unless it is said below, a deep level stays put while those edges move, so its depth changes by that edge's shift.", "The level (0/−2) takes more than one electron at once (negative U), and there the charge −1 lies 0.20 eV higher by a hydrogen-like estimate.", "At a charge of −2, its 4 nearest As (at first 2.65 Å away) move about 0.4 Å inwards. At a charge of 0, one As atom nearby moves 2.5 Å, into the empty site, and then has 3 As at 2.51 to 2.56 Å.", "These further numbers aren't settled. States at a charge of +2 and +1 aren't counted, since a carrier is too loosely held for this method to be trusted on its energy. If they are counted, then by r²SCAN+rVV10's own states, at +2, +1, 0 and −2, (+2/+1) lies 0.02 eV above the valence-band top, and (+1/0) lies 0.13 eV above the valence-band top. A carrier in a wide orbital is counted from its band edge there, and moves with it from r²SCAN to HSE06. The energy of so spread a hole depends on the cell. At its one k-point, the perfect crystal's highest filled level lies 0.20 eV below the valence-band top.", "With the Fermi level at the valence-band top, Mg on Cd's site and a distant vacancy of Mg together cost 0.5 eV less, so there this vacancy may turn into such a pair.", "At a charge of 0 it has in effect become As on Cd's site beside a vacancy of As. No barrier to that change was calculated, so a plain vacancy may persist, with other levels. Only the nearest neighbours are listed, so longer bonds may be left out.", "The remaining notes are on the crystal's structure and ground state.", "At its size, the gap in r²SCAN+rVV10 is typically 20 to 40% too narrow, by our tests, and can be under half the real one."]}, "run_times": {"this_property": ["Our DFT code, r²SCAN single point, 2 runs (8 atoms): 11 s (4×4×4 k-mesh) and 19 s (200 k-points) on 4 vCPUs (AMD EPYC).", "Our DFT code, r²SCAN single point with band energies, 3 runs (8 atoms, 5×5×5 k-mesh): from 12 s (bands at 3 k-points) to 30 s (bands at 97 k-points) on 4 vCPUs (AMD EPYC), summing to 56 s.", "Our DFT code, HSE06 single point (8 atoms, 75 k-points): 43 s on 16 vCPUs (AMD EPYC).", "Our DFT code, r²SCAN DFPT Γ-point phonons, permittivity and Born charges with their ground state (8 atoms, 200 k-points, further k-points of its own for the field's response): 2.8 min on 16 vCPUs (AMD EPYC).", "pydefect, finite-size charge corrections, 13 runs: 2 to 3 s each on 4 vCPUs (Intel Xeon), summing to 27 s.", "Its runs, timed or not, include those on the perfect crystal, and any on an element, but not those behind its hull of competing phases."]}}